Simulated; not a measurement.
{"formula": "Cu2CdSnTe4", "space_group": "I-42m", "property": "point defect", "of": {"defect": "Cu on Sn's site"}, "method": {"name": "r²SCAN+rVV10 supercell at one k-point, searched from several starting structures in PBEsol, corrected for its size, and set against HSE06's band edges", "program": "VASP 6.6.1, with our DFT code for the band edges and the permittivity, and pydefect 0.10.1 for the correction", "known_error": "This sort of defect wasn't checked systematically, but donors' levels deeper than 0.1 eV were 0.4 eV from measured ones on average, and anion vacancies' 0.6 eV; formation energies were 0.5 eV off for Schottky and Frenkel pairs, nearly all in halides, and a like calculation of neutral oxygen vacancies was 0.8 eV off."}, "notes": ["The remaining notes are on the crystal's structure and ground state.", "r²SCAN+rVV10 puts Cu's and Ag's filled d levels too high, so such a compound's gap is typically 0.6 to 1.1 eV too narrow, and can close.", "With spin–orbit coupling a gap in r²SCAN+rVV10 is usually too narrow, so it needn't be nearer the real one than the gap without."], "caution": "Some of these results are doubtful; see the notes after them.", "values": {"host_band_gap_eV": 0.71, "stable_charges": null, "transition_levels": [{"charges": "0/-1", "above_valence_band_eV": null, "below_conduction_band_eV": null}, {"charges": "-1/-2", "above_valence_band_eV": null, "below_conduction_band_eV": null}], "formation_energy_with_fermi_level_at_valence_band_top_eV": {"0": null, "-1": null, "-2": 1.84, "-3": 2.98}, "formation_energy_with_fermi_level_in_mid_gap_eV": null, "growth_for_these_energies": {"favours_the_defect": "most", "chemical_potentials_from_elements_at_0_K_eV": {"Cu": -0.22, "Sn": -0.57}, "in_equilibrium_with": ["the phases into which the crystal would decompose, in its place", "solid CdTe from the Materials Project", "solid Cu₅Sn₂Te₇ from the Materials Project"]}, "unpaired_electrons": {"0": 1, "-1": 0, "-2": 1}}, "structure": {"cell": {"a": 6.218, "c": 12.299}, "sites": [["Cu", "4d", 0, 0.5, 0.25], ["Cd", "2a", 0, 0, 0], ["Sn", "2b", 0, 0, 0.5], ["Te", "8i", 0.2479, 0.2479, 0.358]], "relaxed_in": "r²SCAN+rVV10", "starting_structure": "a calculated one from the Materials Project"}, "ground_state": {"method": "r²SCAN+rVV10", "program": "our DFT code", "energy_above_hull_meV_per_atom": 12, "magnetic_order": "none"}, "notes_on_the_results": {"notes": ["Charges from +1 to −3 were calculated, in a supercell of 48 atoms whose images lie 11.6 Å apart. There, at one mean-value k-point, away from Γ, VASP relaxed 14 defect structures with PBEsol, and then, with r²SCAN+rVV10, the best at each charge that the defect held. A relaxation stops, often at its first step in the second functional, once it is predicted to gain under 4 meV more in the first or 8 meV in the second, and that gain is counted. One that runs out of steps may have up to 50 meV left. The size correction (after Kumagai and Oba) uses a static permittivity of 12.9 to 13.7 by axis, from our DFT code's perturbation theory with r²SCAN. That functional gives this crystal a direct gap of only 0.21 eV, so the permittivity is a rough one, from a coarse k-mesh that avoids the points of high symmetry.", "Aligned by the mean electrostatic potential, HSE06's valence-band top lies 0.39 eV below r²SCAN+rVV10's, and its conduction-band bottom 0.12 eV above r²SCAN+rVV10's, whose gap is 0.19 eV with the supercell's settings. Spin–orbit coupling is left out, and may narrow that gap by up to a few tenths of an eV. Unless it is said below, a deep level stays put while those edges move, so its depth changes by that edge's shift.", "At a charge of 0 the hole has a wide orbital made of the band's own states, so that hole's energy is counted from the valence-band top, and moves with it from r²SCAN to HSE06.", "At a charge of −2, with one unpaired electron and 33% of the atoms' spin on one Cu and two Te, it has 4 Te at 2.57 Å, where Sn had 4 Te at 2.79 Å. At a charge of 0, with one unpaired electron and 45% of the atoms' spin on three Cu and three Te, it has 4 Te at 2.55 to 2.58 Å, where Sn had 4 Te at 2.79 Å.", "These energies put the crystal 12 meV per atom above its competing phases of other formulas, which is within the functional's error, so it is taken as level with them, which narrows the chemical potentials' range or fixes them.", "Where Cu has a partly filled d or f shell, its levels are less sure, since r²SCAN misplaces such a shell. Not every starting structure settled in the search for a distortion that traps a hole at a charge of −1, so a lower state at a charge of 0 may have been missed.", "The charge −1 may be stable, since it gives way only to a state with a further hole in a wide orbital, which so small a cell favours. So its energy and levels aren't settled. That charge may be the lowest in mid-gap, so the energy there isn't settled. The closed shell at a charge of −3 didn't come out stable, but may be, since in r²SCAN the size correction and the valence-band top's move to HSE06's come to over two thirds of its level's height.", "These numbers aren't settled, and are only for information. The charges that came out stable are 0 and −2. With the Fermi level at the valence-band top, the formation energy came out at 1.76 eV at a charge of 0 and 1.83 eV at −1. Counted from the valence-band top, the runs put the level (0/−2) at 0.04 eV. In mid-gap the formation energy came out at 1.13 eV.", "With the Fermi level at the valence-band top, the formation energy is 1.97 eV at a charge of +1. By these runs that charge is never stable, and in a larger cell the defect may not keep it.", "The energy at a charge of 0 and the levels beside it aren't settled, since they turn on whether one of its orbitals shifts with a band edge from r²SCAN to HSE06. The size correction reaches 1.6 eV, so the energy at a charge of −3 is less sure. Its structure at a charge of −1 isn't described here, and may differ by bonds that are broken or made. Only the nearest neighbours are listed, so longer bonds may be left out."]}, "run_times": {"this_property": ["Our DFT code, r²SCAN single point, 2 runs (8 atoms): 9 s (36 k-points) and 13 s (144 k-points) on 4 vCPUs (AMD EPYC).", "Our DFT code, r²SCAN single point with band energies, 4 runs (8 atoms): from 9 s (5×5×5 k-mesh, bands at 3 k-points) to 23 s (5×5×5 k-mesh, bands at 61 k-points) on 4 vCPUs (AMD EPYC), summing to 54 s.", "Our DFT code, HSE06 single point with band energies, 2 runs (8 atoms, 75 k-points): 79 s (bands at 2 k-points) and 1.8 min (bands at 3 k-points) on 16 vCPUs (AMD EPYC).", "Our DFT code, HSE06 single point (8 atoms, 75 k-points): 40 s on 16 vCPUs (AMD EPYC).", "Our DFT code, r²SCAN DFPT permittivity and Born charges with their ground state (8 atoms, 32 k-points): 8.8 min on 4 vCPUs (AMD EPYC).", "Our DFT code, r²SCAN DFPT Γ-point phonons with their ground state (8 atoms, 32 k-points): 29 min on 4 vCPUs (AMD EPYC).", "pydefect, finite-size charge corrections, 15 runs: 2 to 3 s each on 4 vCPUs (AMD EPYC), summing to 35 s.", "Its runs, timed or not, include those on the perfect crystal, and any on an element, but not those behind its hull of competing phases."]}}